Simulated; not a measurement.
{"formula": "HfVPd6", "space_group": "P4/mmm", "property": "orbital make-up of the electronic states", "method": {"name": "r²SCAN, with Löwdin's projections of the states", "program": "our DFT code", "known_error": "In our tests on 61 crystals, our DFT code and VASP agreed within 0.05 eV on a centre and 1 point on a share nine times in ten, but another choice of orbitals often changes a share by 10 to 60% of itself, and typically moves a centre by 0.1 eV, or by 0.3 for an early metal's d and 0.7 for a metal's p."}, "notes": ["Our DFT code projects the states on free atoms' orbitals, made orthogonal by Löwdin's method, and our own script averages over energy, so counts and shares are approximate.", "A shell's centre is the mean energy of the middle 80% of its filled states, over all its element's atoms, and its marks are the means around their 10% and 90% points. Its count includes its share of the bonds, so a formally empty shell has one too.", "Energies are from the Fermi level, and states are counted down to −12 eV, or −17 for Hf 5d and V 3d. A shell may have gaps between its marks, so its centre is a mean and needn't be a level. Weight in a distant band can pull a mark far out, and the centre too.", "Densities of states are of both spins, and are converged to about 5%, except beside narrow peaks and in dips. Those at the Fermi level are averaged over about 0.1 eV, so beside a steep edge they take in its tail.", "The rest of the states lies in shells that aren't named, such as most elements' outer s, or in no orbital, as between the atoms. Most metals' empty p shells aren't projected on, so their neighbours' counts and shares take in part of that weight.", "These states are calculated without spin–orbit coupling, which would split Hf 5d.", "The remaining notes are on the crystal's structure and ground state.", "r²SCAN can give a metal moments that are too large, or that the real one lacks, and can choose the wrong order."], "values": {"filled_shells": {"Hf 5d": {"electrons_per_atom": 2.7, "centre_eV": -3.37, "lower_mark_eV": -5.3, "upper_mark_eV": -0.8}, "V 3d": {"electrons_per_atom": 3.6, "centre_eV": -1.81, "lower_mark_eV": -4.6, "upper_mark_eV": -0.3}, "Pd 4d": {"electrons_per_atom": 9.3, "centre_eV": -3.2, "lower_mark_eV": -5.0, "upper_mark_eV": -1.2}}, "states_at_the_fermi_level_per_eV_per_atom": 0.29, "mean_states_per_eV_per_atom_in_ranges_from_the_fermi_level": {"−1.5 to 0 eV": 0.88, "−0.3 to 0 eV": 0.42, "0 to 0.3 eV": 0.27, "0 to 1.5 eV": 0.48}, "shares_at_the_fermi_level_percent": {"V 3d": 43, "Pd 4d": 24, "Hf 5d": 10, "the rest": 24}, "states_at_the_fermi_level_per_eV_per_atom_of_its_element": {"Hf 5d": 0.22, "V 3d": 0.98, "Pd 4d": 0.091}}, "structure": {"cell": {"a": 3.94, "c": 7.851}, "sites": [["Hf", "1a", 0, 0, 0], ["V", "1b", 0, 0, 0.5], ["Pd", "1c", 0.5, 0.5, 0], ["Pd", "1d", 0.5, 0.5, 0.5], ["Pd", "4i", 0, 0.5, 0.2543]], "relaxed_in": "r²SCAN", "starting_structure": "a calculated one from the Alexandria database"}, "ground_state": {"method": "r²SCAN", "program": "our DFT code", "energy_above_hull_meV_per_atom": 3, "magnetic_order": "ferromagnetic"}, "notes_on_the_results": {"notes": ["Within 1.5 eV of the Fermi level the density of states, per eV and atom and averaged over about 0.1 eV, is highest (1.24) at −0.70 eV. Within 1.5 eV of the Fermi level it is lowest (0.26) at +1.00 eV."]}, "run_times": {"this_property": ["Our DFT code, r²SCAN single point with density of states (8 atoms, 405 k-points, 2,601-point k-mesh for the density of states, spin-polarised): 92 s on 16 vCPUs (AMD EPYC)."]}}